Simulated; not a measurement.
{"formula": "Pb7O4(BO3)Br3", "space_group": "C2/c", "property": "the gap and the moments in a hybrid functional", "method": {"name": "a hybrid functional, starting from the crystal as relaxed in r²SCAN", "program": "dft", "settings": {"hybrid": "r2SCAN0"}, "run_in": "r²SCAN0", "as_run": ["The DFT code calculated the crystal as relaxed in r²SCAN, with no atom moved, in r²SCAN0, which has 25% exact exchange at every range, with the rest of exchange and correlation from r²SCAN."], "in_general": "Bands and any moments are made self-consistent in the hybrid from the ground state's magnetic order, with atoms held and without spin–orbit coupling. The less a crystal screens, the more exact exchange it needs. In our tests against 125 nonmagnetic solids' measured gaps, HSE06 was mostly nearer where PBE0 gave under 5 eV, which averaged 0.5 too wide. PBE0 was nearer above. Beyond 6.5 eV both fell short. The DFT code gives the levels and the moments, and our own scripts find the band edges among them.", "caveats": ["Spin–orbit coupling, which is left out, may narrow this gap. In our tests on 186 insulators with lead, pooled over methods from PBE and r²SCAN to hybrids and G₀W₀, it took 0.3 eV off the gap in the median, and up to 1.4."]}, "notes": ["The DFT code calculated the crystal as relaxed in r²SCAN, with no atom moved, in r²SCAN0, which has 25% exact exchange at every range, with the rest of exchange and correlation from r²SCAN."], "values": {"band_gap_by_r²SCAN0_in_eV": 3.79}, "structure": {"cell": {"a": 16.476, "b": 8.943, "c": 21.545, "beta": 98.27}, "sites": [["Pb", "8f", 0.0316, 0.1526, 0.9477], ["Pb", "8f", 0.0387, 0.2394, 0.1138], ["Pb", "8f", 0.1109, 0.461, 0.5147], ["Pb", "8f", 0.115, 0.368, 0.6816], ["Pb", "8f", 0.1424, 0.2312, 0.283], ["Pb", "8f", 0.1885, 0.0654, 0.5773], ["Pb", "8f", 0.2315, 0.1677, 0.8543], ["B", "8f", 0.2173, 0.0039, 0.7143], ["O", "8f", 0.0155, 0.3468, 0.0187], ["O", "8f", 0.065, 0.0445, 0.0496], ["O", "8f", 0.1019, 0.2614, 0.5884], ["O", "8f", 0.1424, 0.4222, 0.1234], ["O", "8f", 0.1901, 0.1066, 0.1717], ["O", "8f", 0.2289, 0.031, 0.2776], ["O", "8f", 0.2317, 0.1463, 0.6945], ["Br", "4c", 0.25, 0.25, 0], ["Br", "4e", 0, 0.9641, 0.25], ["Br", "8f", 0.0737, 0.4627, 0.8491], ["Br", "8f", 0.1694, 0.1397, 0.4152]], "relaxed_in": "r²SCAN", "starting_structure": "a measured one from the Crystallography Open Database"}, "notes_on_the_results": {"notes": ["Band gap (r²SCAN0): 3.79 eV, indirect, from a point near k = (0.13, 0.4, 0) to Γ. At their nearest, the two edges' k-points lie 0.29 Å⁻¹ apart. The least direct gap is 3.83 eV, at Γ. Spin–orbit coupling, which is left out, may narrow this gap. In our tests on 186 insulators with lead, pooled over methods from PBE and r²SCAN to hybrids and G₀W₀, it took 0.3 eV off the gap in the median, and up to 1.4. r²SCAN's own gap is 2.31 eV, and its least direct gap is 2.35 eV. Here k is in the reciprocal axes of the conventional cell."]}, "run_times": {"this_calculation": ["r²SCAN0 single point with band energies (72 atoms, 4 k-points, bands at 1 k-point): 1.8 min on 32 vCPUs (Intel Xeon)."]}}